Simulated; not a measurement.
{"title": "On MgCl₂(10-14), Al(CH₃)₃ hands one CH₃ to one Mg atom, and leaves with one of the surface's halogen atoms", "sort": "barrier of a ligand exchange", "process": "A model of a step in thermal atomic layer etching. Materials and reagents are varied systematically, so this pair needn't be a known or workable etch.", "equation": "Cl* + Al(CH₃)₃ → CH₃* + AlCl(CH₃)₂", "notation": "A star marks what is bound to the surface. Each gas is the one written molecule, though some would condense or form dimers, as those of Al and Ga do strongly.", "surface": "MgCl₂(10-14). The reacting atom is one of the top Mg atoms, chosen for its low coordination. It starts with 5 Cl as neighbours, of which no Cl is terminal. Only paths that hand the ligand to that atom were searched.", "series": [{"series": "On chlorides, heavier halides and chlorinated surfaces, Al(CH₃)₃ hands one CH₃ to a metal atom, and leaves with one of the surface's halogen atoms", "what_changes": "the surface", "here": "MgCl₂(10-14)"}, {"series": "On the (10-14) face of a dichloride of the CdCl₂ type, Al(CH₃)₃ hands one CH₃ to a metal atom, and leaves with one of the surface's halogen atoms", "what_changes": "the compound", "here": "MgCl₂"}, {"series": "On MgCl₂(10-14), a reagent hands one CH₃ to one Mg atom, and leaves with one of the surface's halogen atoms", "what_changes": "the reagent", "here": "Al(CH₃)₃"}], "method": {"slab": "The slab was cut from the crystal, at r²SCAN+rVV10's lattice, as a stoichiometric and nonpolar one whose ending the learned potential PET-MAD chose. Both its sides were relaxed in r²SCAN+rVV10 before its lowest atoms were held. For this record DFT relaxed all but the 18 held atoms of the slab's 72 (Mg₂₄Cl₄₈), in a periodic cell of 13.03 by 13.03 Å at 113° (1.56 nm²) that is 25 Å high.", "dft": "Plane-wave PAW DFT, with a cutoff of 510 eV (around which the plane waves fade out), the Γ point alone, Gaussian smearing of 0.02 eV and a dipole correction. Each gas is one molecule in a box, at the same cutoff. Structures were converged on r²SCAN+rVV10's own forces, to 0.03 eV/Å unless a doubt says otherwise, by our optimiser, in which a learned potential only chooses the next point. Each energy is then a single point with a search for lower electronic states, magnetic ones included. The values in HSE06-D3(BJ), rev-vdW-DF2, RPBE and ωB97M-V are such single points on r²SCAN+rVV10's structures, and not those methods' own minima or saddles. RPBE has no dispersion term, so can put a state that dispersion binds, as it does a large adsorbed molecule, far too high.", "search": "Paths were searched with the potential PET-MAD (PET-MAD-S 1.6, learned from r²SCAN without spin), with D3(BJ) added. From 48 choices of reacting atoms it relaxed 300 poses with the bonds half made, tried to climb from 49 of them to saddles, and drove the bonds from 30 other starts, and found 29 paths, repeats included. The choices were of these sorts: Al goes to a bridging Cl of the same Mg atom; Al goes to a bridging Cl that isn't bonded to that Mg atom. One of the lowest paths was then tried in the DFT run that was kept. A path, or another reaction altogether, may exist. Where a path's products lie above its saddle, it was ranked mostly by their energy in the potential.", "zero_point_terms": "They are harmonic, from the vibrations of 20 atoms at and around the reacting bonds, with all the others held.", "warnings": "The optimiser's points go through the program's interface for dynamics, which can warn of a trajectory's energy whenever the search jumps to an unrelated structure. A real change of electronic state at a given structure shows against its single point, and is then listed as a doubt."}, "known_errors": ["This sort missed our check against the temperatures at which chlorosilanes begin to exchange Cl for F on fluoride powders, which tests only an order. Over 14 cases, the path's highest point over the free reagent in r²SCAN+rVV10 put 16 of 22 like pairs (73%) in the measured order, where the mark was 75% and chance gives 50%. No other reagent or sort of surface was tested. Si(CH₃)₄, which doesn't react, lay above SiCl₄ on 5 of the 5 fluorides that have both values, where the mark was 5 of 6. No single step's measured barrier was found.", "A search with twice the effort and another seed led DFT to a highest saddle or a product over 0.1 eV lower in 8 of 28 repeated cases (by up to 1.19 eV), and to another sort of outcome in 3. On bare oxides alone, it found a lower one in 4 of 7. A finer k-mesh changed 14 cases' energies by 0.003 eV on average (0.4% of their mean size), and by at most 0.01.", "Molecules and crystals passed our check of the changes between like cases, against measured or tabulated enthalpies, which include the vibrations that these energies lack. r²SCAN+rVV10's mean errors, with their shares of the enthalpies' mean size, were 0.17 eV (5%) for 19 sublimations of halides, 0.10 eV (9%) for 13 gaseous dimers and adducts, 0.31 eV (33%) for 9 gas reactions that each exchange two to four F for Cl (half of it from InF₃ alone) and 0.33 eV (35%) for 4 reactions that form gaseous acetylacetonates. In the first two groups its values mostly lie above the enthalpies. On r²SCAN+rVV10's structures the four shares were 4, 8, 50 and 52% in HSE06-D3(BJ); 11, 10, 39 and 46% in rev-vdW-DF2; 43, 42, 41 and 53% in RPBE; 4, 5, 35 and 24% in ωB97M-V.", "Energies are electronic ones, extrapolated to no smearing, with no zero-point, thermal or entropy terms and no spin–orbit coupling. They hold for this slab and coverage, and the slab's size wasn't varied for this case.", "No deeper bound state was searched for in this case."], "reacting_bonds": {"where_the_product's_search_began": "Al goes to a bridging Cl of the same Mg atom", "bonds_to_form": ["C78–Mg24", "Al73–Cl61"], "bonds_to_break": ["Al73–C78"], "bonds_free_to_break_or_stay": ["Cl61–Mg24"]}, "outcome": "No path for this step was found, so the barrier is unknown. The search ended thus: “The search hadn't ended after 540 DFT calculations.” The product is the lowest that a separate search with the potential found, relaxed by DFT.", "values": [{"quantity": "barrier", "definition": "No path was found.", "eV": null}, {"quantity": "adsorption energy", "definition": "The energy of the adsorbed complex less that of the reactants apart. It's negative where the gas binds. That state is a chemically bound adduct, with Al73–Cl61 formed. Only places near the reacting sites were searched.", "eV": {"r²SCAN+rVV10": -1.16, "HSE06-D3(BJ)": -1.2, "rev-vdW-DF2": -0.93, "RPBE": -0.04, "ωB97M-V": -1.16}, "agreement": "The slab's 4 methods with dispersion agree on the sign, and span 0.27 eV, or 23% of r²SCAN+rVV10's value. RPBE, without dispersion, has the same sign as r²SCAN+rVV10.", "zero_point_term_to_add_eV": {"r²SCAN+rVV10": 0.08}}, {"quantity": "reaction energy", "definition": "The energy of the products apart less that of the reactants apart. It's negative where the step releases energy.", "eV": {"r²SCAN+rVV10": 0.88, "HSE06-D3(BJ)": 0.92, "rev-vdW-DF2": 0.85, "RPBE": 0.85, "ωB97M-V": 0.89}, "agreement": "The slab's 4 methods with dispersion agree on the sign, and span 0.07 eV, or 8% of r²SCAN+rVV10's value. RPBE, without dispersion, has the same sign as r²SCAN+rVV10.", "zero_point_term_to_add_eV": {"r²SCAN+rVV10": 0.0}}], "states": {"about": "All of these are r²SCAN+rVV10's, unless a key names another method. An atom's number is its place in the cell, and a bonded neighbour is any atom within about 1.3 times the sum of the covalent radii, which at a saddle can be a mere contact. Energies count from the surface before the step, with any arriving gas far away. Stiff vibrations are the harmonic ones above 1300 cm⁻¹, of the atoms around the reacting bonds alone. A slab's gap and edges are those of the whole thin slab at its k-points, surface states and underside included, so they aren't the material's own. Where a molecule has no bound empty level, its LUMO is a state of its box. The dipole is the whole cell's, and is positive where its positive end is on top.", "in_order": [{"state": "the surface before the step", "is": "a minimum", "lengths_Å": {"Cl61–Mg24": 2.39}, "bonded_neighbours_Å": {"Mg24": "Cl66 2.39, Cl61 2.39, Cl48 2.44, Cl58 2.56, Cl59 2.56", "Cl61": "Mg24 2.39, Mg15 2.39"}, "bader_charges_e": {"Mg24": 1.74, "Cl61": -0.86}, "gap_eV": {"r²SCAN+rVV10": 6.11, "HSE06-D3(BJ)": 6.69}, "band_edges_from_the_vacuum_eV": {"r²SCAN+rVV10": {"highest_filled": -7.84, "lowest_empty": -1.73}, "HSE06-D3(BJ)": {"highest_filled": -8.43, "lowest_empty": -1.74}}, "dipole_e_Å": 0.01}, {"state": "the arriving gas", "is": "a molecule of AlC₃H₉", "lengths_Å": {"Al73–C78": 1.95}, "bonded_neighbours_Å": {"Al73": "C82 1.95, C74 1.95, C78 1.95", "C78": "H80 1.09, H79 1.09, H81 1.10, Al73 1.95"}, "bader_charges_e": {"Al73": 2.35, "C78": -0.75}, "homo_lumo_gap_eV": {"r²SCAN+rVV10": 5.77, "HSE06-D3(BJ)": 6.42}}, {"state": "the adsorbed complex", "is": "a minimum off the path, the lowest that was found with the gas whole, which may lie at another site", "energy_eV": -1.16, "lengths_Å": {"Al73–C78": 1.95, "Al73–Cl61": 2.33, "C82–Mg15": 2.45}, "bonded_neighbours_Å": {"Mg15": "Cl62 2.41, Cl60 2.52, Cl49 2.53, Cl61 2.54, Cl59 2.56, C82 2.45", "Cl61": "Al73 2.33, Mg24 2.53, Mg15 2.54", "Al73": "C78 1.95, C74 2.01, C82 2.01, Cl61 2.33", "C78": "H79 1.09, H81 1.09, H80 1.09, Al73 1.95", "C82": "H85 1.09, H83 1.10, H84 1.10, Al73 2.01, Mg15 2.45"}, "bader_charges_e": {"Mg15": 1.74, "Cl61": -0.89, "Al73": 2.4, "C78": -0.74, "C82": -0.83, "sum over the atoms from the gas": 0.01}, "gap_eV": {"r²SCAN+rVV10": 5.35, "HSE06-D3(BJ)": 5.96}, "dipole_e_Å": 0.27, "other_bonds_since_the_reactants": "Mg15–C82 and Mg24–C74 formed"}, {"state": "the surface after the step", "is": "a minimum", "lengths_Å": {"C78–Mg24": 2.24}, "stiff_vibrations_per_cm": [1448, 1455, 2974, 3016, 3039], "bonded_neighbours_Å": {"Mg24": "C78 2.24, Cl66 2.42, Cl48 2.44, Cl59 2.52, Cl58 2.72", "C78": "H79 1.10, H81 1.10, H80 1.10, Mg24 2.24, Mg15 2.24"}, "bader_charges_e": {"Mg24": 1.73, "C78": -0.8}, "gap_eV": {"r²SCAN+rVV10": 5.15, "HSE06-D3(BJ)": 5.74}, "band_edges_from_the_vacuum_eV": {"r²SCAN+rVV10": {"highest_filled": -6.8, "lowest_empty": -1.65}, "HSE06-D3(BJ)": {"highest_filled": -7.39, "lowest_empty": -1.65}}, "dipole_e_Å": 0.09, "other_bonds_since_the_reactants": "Mg15–C78 formed"}, {"state": "the leaving gas", "is": "a molecule of AlC₂H₆Cl", "lengths_Å": {"Al73–Cl61": 2.11}, "bonded_neighbours_Å": {"Cl61": "Al73 2.11", "Al73": "C82 1.94, C74 1.94, Cl61 2.11"}, "bader_charges_e": {"Cl61": -0.85, "Al73": 2.36}, "homo_lumo_gap_eV": {"r²SCAN+rVV10": 5.82, "HSE06-D3(BJ)": 6.49}}]}, "structures": {"about": "Positions in Å of the reacting groups and the atoms that hold them, with the vacuum along +z. The minima and saddles are r²SCAN+rVV10's. The slab is periodic in its plane, so two bonded atoms may be printed a cell apart.", "the surface before the step": "Mg15 12.85 -0.26 13.87; Mg24 9.83 1.74 13.87; Cl48 9.98 1.96 11.45; Cl58 9.31 4.24 13.98; Cl59 12.34 2.24 13.98; Cl61 10.53 -0.49 14.39; Cl66 7.51 1.51 14.39", "the surface after the step": "Mg15 12.66 -0.19 13.86; Mg24 9.97 1.59 13.86; Cl48 10.01 1.96 11.45; Cl58 9.35 4.23 13.97; Cl59 12.38 2.31 13.99; Cl66 7.62 1.49 14.44; C78 10.49 -0.54 14.31; H79 10.37 -0.70 15.39; H80 9.47 -0.59 13.91; H81 10.86 -1.51 13.94"}, "run_times": ["search for a molecule's low forms with the learned potential OrbMol-v2, 2 runs (10 to 13 atoms): 18 to 21 s each on 8 vCPUs (AMD EPYC).", "search for the step's paths with the learned potential PET-MAD and D3(BJ), 2 runs (85 atoms): 2,778 to 4,920 s each on 16 vCPUs (AMD EPYC, Intel Xeon).", "r²SCAN+rVV10 relaxation, with the learned potential PET-MAD choosing the steps, 11 runs (72 to 85 atoms): 29 to 141 s each on 16 vCPUs (AMD EPYC, Intel Xeon).", "r²SCAN+rVV10 single point, with a search for lower electronic states, 11 runs (72 to 85 atoms): 31 to 112 s each on 16 vCPUs (AMD EPYC, Intel Xeon).", "r²SCAN+rVV10 relaxation of a molecule in the DFT code, with the learned potential PET-MAD choosing the steps, 3 runs (10 to 13 atoms): 36 to 74 s each on 8 vCPUs (AMD EPYC, Intel Xeon).", "r²SCAN+rVV10 single point of a molecule in the DFT code, with a search for lower electronic states, 5 runs (10 to 13 atoms): 25 to 74 s each on 8 vCPUs (AMD EPYC, Intel Xeon).", "r²SCAN+rVV10 search for saddles and their ends in the DFT code, with the learned potential PET-MAD choosing the steps, 2 runs (85 atoms): 7,955 to 8,830 s each on 16 vCPUs (Intel Xeon).", "search for the lowest product with the learned potential PET-MAD and D3(BJ) (85 atoms): 344 s on 16 vCPUs (AMD EPYC).", "rev-vdW-DF2 single point of a molecule in the DFT code, with a search for lower electronic states, 4 runs (10 to 13 atoms): 32 to 41 s each on 8 vCPUs (AMD EPYC, Intel Xeon).", "RPBE single point of a molecule in the DFT code, with a search for lower electronic states, 4 runs (10 to 13 atoms): 11 to 32 s each on 8 vCPUs (AMD EPYC, Intel Xeon).", "HSE06-D3(BJ) single point of a molecule in the DFT code, with a search for lower electronic states, 4 runs (10 to 13 atoms): 23 to 72 s each on 8 vCPUs (AMD EPYC, Intel Xeon).", "ωB97M-V single point of a molecule in the DFT code, with a search for lower electronic states, 2 runs (10 to 13 atoms): 69 to 96 s each on 8 vCPUs (AMD EPYC, Intel Xeon).", "rev-vdW-DF2 single point, with a search for lower electronic states, 6 runs (72 to 85 atoms): 30 to 94 s each on 16 vCPUs (AMD EPYC, AMD EPYC 9755, Intel Xeon).", "RPBE single point, with a search for lower electronic states, 6 runs (72 to 85 atoms): 15 to 52 s each on 16 vCPUs (AMD EPYC, Intel Xeon).", "HSE06-D3(BJ) single point, with a search for lower electronic states, 2 runs (72 atoms): 12 to 16 s each on one H200.", "ωB97M-V single point, with a search for lower electronic states, 3 runs (72 to 75 atoms): 27 to 30 s each on one H200.", "HSE06-D3(BJ) single point, with a search for lower electronic states, 2 runs (75 to 85 atoms): 130 to 336 s each on 16 vCPUs (AMD EPYC, Intel Xeon).", "ωB97M-V single point, with a search for lower electronic states, 2 runs (75 to 85 atoms): 708 to 830 s each on 16 vCPUs (Intel Xeon).", "r²SCAN+rVV10 force constants by finite differences in the DFT code, 4 runs (72 to 85 atoms): 342 to 2,003 s each on 16 vCPUs (AMD EPYC, Intel Xeon).", "r²SCAN+rVV10 force constants by finite differences in the DFT code, 2 runs (10 to 13 atoms): 281 to 309 s each on 8 vCPUs (AMD EPYC, Intel Xeon).", "HSE06-D3(BJ) single point, with a search for lower electronic states, 2 runs (75 to 85 atoms): 14 to 15 s each on one H100.", "ωB97M-V single point, with a search for lower electronic states (85 atoms): 35 s on one H100.", "search for low forms with the learned potential PET-MAD and D3(BJ) (75 atoms): 673 s on 16 vCPUs (AMD EPYC).", "r²SCAN+rVV10 relaxation of a molecule in the DFT code, with the learned potential OrbMol-v2 choosing the steps, 2 runs (10 to 13 atoms): 19 to 20 s each on 16 vCPUs (AMD EPYC).", "a run of the DFT code that needed more memory, 2 runs (10 to 13 atoms): 31 to 33 s each on 8 vCPUs (AMD EPYC).", "ωB97M-V single point of a molecule in the DFT code, with a search for lower electronic states, 2 runs (10 to 13 atoms): 17 to 19 s each on one H200."]}